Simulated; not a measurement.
{"series": "Ag in the voids of amorphous equal alloys of Zr", "what_changes": "the other metal", "about": "These values are gathered from the members' own records, and the series may have further members that aren't given here. A pair of members is compared in the methods that have both. The methods disagree on it if two put it in opposite orders, each by more than any stated margin, and it's otherwise too close to tell if one is within that margin. Signs are counted likewise. A percentage is null where the mean size is within the margin. Agreement between methods doesn't show that they're right.", "quantities": [{"quantity": "the mean solution energy of an extra atom that was put into a void, against its element, in eV", "methods_and_checks": ["Plane-wave PAW DFT, on paths that a learned potential proposed, in cells of 100 to 120 atoms that learned potentials quenched. The other methods are single points on them, and PBEsol's and RPBE's are scaled to their own volumes. This missed its check. In 16 scored cases in glasses of metals alone, the main method's mean barrier was on average 48% from the measured activation energy of diffusion (Hahn et al., 1987; Dörner and Mehrer, 1991; Sharma et al., 1994; Faupel et al., 2003; Rigoni et al., 2024), and too low in all, where our mark was 20%. So these single hops' barriers and rates shouldn't be taken for those of long-range diffusion. Changes between guests in one glass were off by a mean of 0.18 eV, or 65% of their measured size, and 8 of the 8 over 0.3 eV had the right sign. Ag's mean barrier in CuZr was 32% over a doubtful measurement that we had set aside beforehand. No solution energy was checked. Sites differ, so in nitrides and carbides a case's mean solution energy has a standard error of about 0.24 eV (34% of its typical size), and its mean barrier one of 0.23 eV (18%). In other hosts those are 0.16 eV (26%) and 0.18 eV (16%)."], "members": [{"member": "amorphous Co₅₀Zr₅₀"}, {"member": "amorphous Ni₅₀Zr₅₀", "note": "In 4 of 6 places it took a host atom's site.", "r²SCAN": 0.39, "PBEsol": 0.28, "RPBE": 0.4}, {"member": "amorphous Cu₅₀Zr₅₀", "note": "In 3 of 6 places it took a host atom's site. Its record has doubts on 2 of 6 places.", "r²SCAN": 0.51, "PBEsol": 0.49, "RPBE": 0.52}, {"member": "amorphous Ru₅₀Zr₅₀", "note": "In 1 of 6 places it took a host atom's site.", "r²SCAN": 0.53, "PBEsol": 0.34, "RPBE": 0.49}]}, {"quantity": "the mean barrier of the lowest single hop that was found from where it came to rest, in eV", "methods_and_checks": ["Plane-wave PAW DFT, on paths that a learned potential proposed, in cells of 100 to 120 atoms that learned potentials quenched. The other methods are single points on them, and PBEsol's and RPBE's are scaled to their own volumes. This missed its check. In 16 scored cases in glasses of metals alone, the main method's mean barrier was on average 48% from the measured activation energy of diffusion (Hahn et al., 1987; Dörner and Mehrer, 1991; Sharma et al., 1994; Faupel et al., 2003; Rigoni et al., 2024), and too low in all, where our mark was 20%. So these single hops' barriers and rates shouldn't be taken for those of long-range diffusion. Changes between guests in one glass were off by a mean of 0.18 eV, or 65% of their measured size, and 8 of the 8 over 0.3 eV had the right sign. Ag's mean barrier in CuZr was 32% over a doubtful measurement that we had set aside beforehand. No solution energy was checked. Sites differ, so in nitrides and carbides a case's mean solution energy has a standard error of about 0.24 eV (34% of its typical size), and its mean barrier one of 0.23 eV (18%). In other hosts those are 0.16 eV (26%) and 0.18 eV (16%)."], "members": [{"member": "amorphous Co₅₀Zr₅₀"}, {"member": "amorphous Ni₅₀Zr₅₀", "note": "In 4 of 6 places it took a host atom's site.", "PBEsol": 1.46, "RPBE": 1.37}, {"member": "amorphous Cu₅₀Zr₅₀", "note": "In 3 of 6 places it took a host atom's site. Its record has doubts on 2 of 6 places.", "r²SCAN": 1.02, "PBEsol": 0.96, "RPBE": 0.89}, {"member": "amorphous Ru₅₀Zr₅₀", "note": "In 1 of 6 places it took a host atom's site.", "r²SCAN": 1.0, "PBEsol": 1.02, "RPBE": 0.94}]}, {"quantity": "the mean energy at that hop's top, against the guest's element, in eV", "methods_and_checks": ["Plane-wave PAW DFT, on paths that a learned potential proposed, in cells of 100 to 120 atoms that learned potentials quenched. The other methods are single points on them, and PBEsol's and RPBE's are scaled to their own volumes. This missed its check. In 16 scored cases in glasses of metals alone, the main method's mean barrier was on average 48% from the measured activation energy of diffusion (Hahn et al., 1987; Dörner and Mehrer, 1991; Sharma et al., 1994; Faupel et al., 2003; Rigoni et al., 2024), and too low in all, where our mark was 20%. So these single hops' barriers and rates shouldn't be taken for those of long-range diffusion. Changes between guests in one glass were off by a mean of 0.18 eV, or 65% of their measured size, and 8 of the 8 over 0.3 eV had the right sign. Ag's mean barrier in CuZr was 32% over a doubtful measurement that we had set aside beforehand. No solution energy was checked. Sites differ, so in nitrides and carbides a case's mean solution energy has a standard error of about 0.24 eV (34% of its typical size), and its mean barrier one of 0.23 eV (18%). In other hosts those are 0.16 eV (26%) and 0.18 eV (16%)."], "members": [{"member": "amorphous Co₅₀Zr₅₀"}, {"member": "amorphous Ni₅₀Zr₅₀", "note": "In 4 of 6 places it took a host atom's site.", "PBEsol": 1.74, "RPBE": 1.77}, {"member": "amorphous Cu₅₀Zr₅₀", "note": "In 3 of 6 places it took a host atom's site. Its record has doubts on 2 of 6 places.", "r²SCAN": 1.54, "PBEsol": 1.45, "RPBE": 1.41}, {"member": "amorphous Ru₅₀Zr₅₀", "note": "In 1 of 6 places it took a host atom's site.", "r²SCAN": 1.53, "PBEsol": 1.36}]}]}